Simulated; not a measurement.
{"reaction": "MoF3(OH)2 → MoF3(OH) + OH", "what": "Loss of OH from trifluorodihydroxomolybdenum as a radical, in the gas", "ligands": {"OH": "hydroxo"}, "about": "Each species is calculated as one uncharged molecule in vacuum, in its lowest form found, whatever its form in a real solid, liquid or vapour. Molecules are chosen to fill series, and some have never been made.", "series": ["Loss of OH from Mo(OH)ₙF₅₋ₙ as a radical, in the gas"], "method": {"program": "The DFT code, in Gaussian basis sets, with all electrons and scalar relativity (X2C).", "structures": "Shapes, conformers and spins were searched with the learned potential OrbMol-v2. The lowest few of each spin were then relaxed in PBE0-D3(BJ), which also gave the harmonic vibrations. That used x2c-TZVPPall on C and H, and the energies' basis on other atoms.", "energies": "Single points on those structures, each with a search for lower electronic states, in x2c-TZVPPall (quadruple zeta from K on) with added diffuse functions, and with no counterpoise correction. Open shells are unrestricted, and so is a singlet where that lowers it. Each species has the spin that is lowest in ωB97M-V, which is the main method. ωB97M(2) is a double hybrid. Its second-order term can fail badly for a partly filled d shell, above all in the first row.", "CCSD(T)": "On restricted Hartree–Fock orbitals, in x2c-TZVPPall, plus MP2's change on going to x2c-QZVPPall with added diffuse functions. Hf to Hg instead have cc-pwCVTZ-PP and cc-pwCVQZ-PP, with core potentials. The valence is correlated, with any shells just under it, and the rest is frozen. It isn't extrapolated to a complete basis.", "thermal_terms": "An ideal gas at 1 bar, of rigid rotors with PBE0-D3(BJ)'s unscaled harmonic vibrations. The entropy of modes under about 100 cm⁻¹ is damped by Grimme's formula. Only one conformer counts, so entropies and free energies of floppy molecules are rough. All the methods share these terms, and the spin–orbit shift.", "charges_and_bond_orders": "Intrinsic charges and spin populations come from the DFT code's own form of intrinsic atomic orbitals, and bond orders are Wiberg–Mayer indices in similar orbitals.", "spin_orbit_coupling": "Its shift is that of self-consistent two-component PBE0, in a triple-zeta basis with spin–orbit core potentials on heavy atoms. A light degenerate radical has its first-order lowering instead, and a free F, Cl or Br atom has its hydride's shift plus that lowering (an atom's from the DFT code's built-in PBE atom)."}, "check_against_measurements": "This reaction counts as unchecked, as the check had too few cases like it. On 30 measured transition metals' bond enthalpies (nearly all to F, Cl or methyl, and none of them to Zr or Hf), ωB97M-V is off by a mean of 18 kJ/mol (4.8%), and passes the marks that were set beforehand.", "check_of_the_search": "Of 139 random reactions that were searched again, with 2.5 times the effort and other random starts, 0 of 263 species and 2 of 32 saddles came out over 4 kJ/mol lower. The largest fall in a barrier was 41 kJ/mol (13%). The reaction enthalpies moved by a mean of 0.1 kJ/mol (0.04%). That leaves out 1 whose repeat hadn't ended.", "products_less_reactants": {"enthalpy_at_298_K_kJ_per_mol": {"ωB97M-V": 331.8, "PBE0-D3(BJ)": 331.6, "r²SCAN-D4": 360.0, "ωB97M(2)": 348.1, "CCSD(T)": 339.6}, "agreement": "The 5 values agree on its sign. They span 28 kJ/mol, or 9% of ωB97M-V's.", "its_parts_kJ_per_mol": {"ωB97M-V electronic energy": 343.9, "spin–orbit shift": -0.7, "PBE0-D3(BJ) zero-point energy": -18.3, "heating to 298 K": 7.0}, "PBE0-D3(BJ)_entropy_at_298_K_J_per_mol_K": 175, "ωB97M-V_Gibbs_energy_at_1_bar_kJ_per_mol": {"298 K": 280, "500 K": 245, "700 K": 211}, "D3(BJ)_dispersion's_part_of_PBE0's_value_kJ_per_mol": 4.7}, "the_broken_bond_in_PBE0-D3(BJ)": {"ligand": "OH", "distances_Å": {"Mo–O": 1.848}, "bond_order": 1.02, "relaxed_force_constant_N_per_m": 427, "ligand's_intrinsic_charge_e": -0.29, "ligand's_Bader_charge_e": -0.45, "electronic_energy_to_part_the_unrelaxed_fragments_kJ_per_mol": 413, "their_relaxation_afterwards_kJ_per_mol": {"the rest": -69, "the ligand": 0}}, "ceilings_on_the_rate": {"method": "A rough ceiling, as no path was searched: the equilibrium constant, times the rate at which the two products would rejoin if every collision of hard spheres 5 Å across did so, and at most kT/h. A barrier to rejoining, a change of spin or the need to line up makes the real rate lower, perhaps by powers of ten. It's the forward rate alone, in the high-pressure limit, so a small molecule at a reactor's pressure can be far slower, and a surface far faster. The rates aren't checked against measurements, and an error of 10 kJ/mol changes one 8-fold at 300 °C. The methods share their entropies, whose error can be tenfold too, and isn't in the spread.", "200 °C": {"log10_of_the_rate_per_s": {"ωB97M-V": -17.6, "PBE0-D3(BJ)": -17.5, "r²SCAN-D4": -20.7, "ωB97M(2)": -19.3, "CCSD(T)": -18.4}, "spread_across_methods_in_powers_of_ten": 3.1, "in_ωB97M-V": {"set_by": "the products' parting", "ΔH_kJ_per_mol": 332, "log10_of_the_prefactor_of_exp(−ΔH/RT)_per_s": 19.1}}, "300 °C": {"log10_of_the_rate_per_s": {"ωB97M-V": -11.2, "PBE0-D3(BJ)": -11.2, "r²SCAN-D4": -13.8, "ωB97M(2)": -12.7, "CCSD(T)": -11.9}, "spread_across_methods_in_powers_of_ten": 2.6, "in_ωB97M-V": {"set_by": "the products' parting", "ΔH_kJ_per_mol": 332, "log10_of_the_prefactor_of_exp(−ΔH/RT)_per_s": 19.0}}, "400 °C": {"log10_of_the_rate_per_s": {"ωB97M-V": -6.8, "PBE0-D3(BJ)": -6.8, "r²SCAN-D4": -9.0, "ωB97M(2)": -8.0, "CCSD(T)": -7.4}, "spread_across_methods_in_powers_of_ten": 2.2, "in_ωB97M-V": {"set_by": "the products' parting", "ΔH_kJ_per_mol": 331, "log10_of_the_prefactor_of_exp(−ΔH/RT)_per_s": 18.9}}}, "species": [{"species": "MoF3(OH)2", "name": "trifluorodihydroxomolybdenum", "formula": "H2F3MoO2", "spin": "doublet", "⟨S²⟩_in_ωB97M-V": 0.753, "starts_relaxed": {"by the learned potential": 32, "by DFT, until clearly higher": 8}, "in_PBE0-D3(BJ)": {"bonds_to_the_centre": [{"ligand": "F", "count": 1, "distances_Å": {"Mo–F": 1.858}, "bond_order": 0.77, "relaxed_force_constant_N_per_m": 429, "ligand's_intrinsic_charge_e": -0.47}, {"ligand": "F", "count": 1, "distances_Å": {"Mo–F": 1.901}, "bond_order": 0.65, "relaxed_force_constant_N_per_m": 345, "ligand's_intrinsic_charge_e": -0.55}, {"ligand": "F", "count": 1, "distances_Å": {"Mo–F": 1.812}, "bond_order": 0.82, "relaxed_force_constant_N_per_m": 477, "ligand's_intrinsic_charge_e": -0.42}, {"ligand": "OH", "count": 2, "distances_Å": {"Mo–O": 1.848}, "bond_order": 1.02, "relaxed_force_constant_N_per_m": 427, "ligand's_intrinsic_charge_e": -0.29}], "angles_degrees": {"F–Mo–F": [93, 94, 173], "F–Mo–O": [86, 90, 91, 123], "O–Mo–O": [114]}, "centre's_charge_e": {"intrinsic": 2.02, "Bader": 2.78}, "centre's_intrinsic_spin_population": 0.89, "dipole_moment_D": 2.28, "highest_filled_level_eV": -7.45, "orbital_gap_eV": 3.36, "zero_point_energy_kJ_per_mol": 91.8, "entropy_at_298_K_J_per_mol_K": 371, "strongest_harmonic_infrared_bands_[cm⁻¹,km/mol]": [[674, 207], [730, 405], [760, 170], [850, 118], [3803, 248]], "atoms_Å": "Mo 0.000 0.000 0.000; F -0.351 1.294 -1.287; F 0.252 -1.470 1.179; F 0.834 1.157 1.117; O -1.802 -0.393 0.119; H -2.003 -1.098 0.747; O 0.912 -1.019 -1.244; H 1.251 -1.850 -0.887"}}, {"species": "MoF3(OH)", "name": "trifluoro(hydroxo)molybdenum", "formula": "HF3MoO", "spin": "triplet", "⟨S²⟩_in_ωB97M-V": 2.005, "spins_tried": ["singlet", "triplet"], "electronic_energies_of_other_low_spins_over_this_one_kJ_per_mol": {"broken-symmetry singlet (a mixture of spins, with ⟨S²⟩ = 0.94 in ωB97M-V)": {"ωB97M-V": 30.9, "PBE0-D3(BJ)": 33.6, "r²SCAN-D4": 35.7, "ωB97M(2)": 31.4}}, "starts_relaxed": {"by the learned potential": 50, "by DFT, until clearly higher": 12}, "in_PBE0-D3(BJ)": {"bonds_to_the_centre": [{"ligand": "F", "count": 2, "distances_Å": {"Mo–F": 1.849}, "bond_order": 0.78, "relaxed_force_constant_N_per_m": 431, "ligand's_intrinsic_charge_e": -0.49}, {"ligand": "F", "count": 1, "distances_Å": {"Mo–F": 1.873}, "bond_order": 0.78, "relaxed_force_constant_N_per_m": 408, "ligand's_intrinsic_charge_e": -0.51}, {"ligand": "OH", "count": 1, "distances_Å": {"Mo–O": 1.866}, "bond_order": 1.02, "relaxed_force_constant_N_per_m": 405, "ligand's_intrinsic_charge_e": -0.34}], "angles_degrees": {"F–Mo–F": [108, 117], "F–Mo–O": [91, 115]}, "centre's_charge_e": {"intrinsic": 1.84, "Bader": 2.41}, "centre's_intrinsic_spin_population": 1.76, "dipole_moment_D": 1.13, "highest_filled_level_eV": -6.96, "orbital_gap_eV": 4.52, "zero_point_energy_kJ_per_mol": 51.0, "entropy_at_298_K_J_per_mol_K": 362, "strongest_harmonic_infrared_bands_[cm⁻¹,km/mol]": [[445, 126], [648, 120], [689, 284], [734, 154], [840, 103]], "atoms_Å": "Mo 0.000 0.000 0.000; F -0.804 -1.663 -0.094; F -0.840 1.383 -0.896; F 0.102 0.477 1.809; O 1.861 -0.014 -0.135; H 2.326 0.207 0.681"}}, {"species": "OH", "name": "hydroxyl radical", "formula": "HO", "smiles": "[OH]", "spin": "doublet", "⟨S²⟩_in_ωB97M-V": 0.753}], "run_times": ["search over shapes, conformers and spins, with the learned potential OrbMol-v2, 3 runs (2 to 8 atoms): 14 to 45 s each on 4 vCPUs (AMD EPYC, Intel Xeon).", "PBE0-D3(BJ) relaxations and vibrations, in the DFT code, 3 runs (2 to 8 atoms): 5 to 1,804 s each on 4 vCPUs (AMD EPYC).", "single points in four functionals, with PBE0's charges and bond orders, in the DFT code, 4 runs (2 to 8 atoms): 8 to 131 s each on 4 vCPUs (AMD EPYC).", "PBE0 single points without and with spin–orbit coupling, in the DFT code, 3 runs (2 to 8 atoms): 4 to 49 s each on 4 vCPUs (AMD EPYC).", "CCSD(T) in a triple-zeta basis, and MP2 in a quadruple-zeta one, in the DFT code (8 atoms): 366 s on 16 vCPUs (AMD EPYC).", "CCSD(T) in a triple-zeta basis, and MP2 in a quadruple-zeta one, in the DFT code (6 atoms): 203 s on 8 vCPUs (AMD EPYC).", "CCSD(T) in a triple-zeta basis, and MP2 in a quadruple-zeta one, in the DFT code (2 atoms): 3 s on 4 vCPUs (AMD EPYC).", "PBE0-D3(BJ) single points of the two unrelaxed fragments, in the DFT code (6 atoms): 10 s on 4 vCPUs (AMD EPYC)."]}